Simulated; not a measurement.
{"formula": "Zr2Zn2Ga", "space_group": "P4/mbm", "property": "plasma frequency and Fermi velocity", "method": {"name": "r²SCAN", "program": "The DFT code and BoltzTraP2 26.3.1", "known_error": "In our tests on 28 metals, its plasma frequencies missed the measured ones by 13% in the median and were mostly too high, most of all in the magnets Fe and FeSn, at 1.7 and 2.6 times the measured."}, "notes": ["BoltzTraP2 interpolated the bands from 120 irreducible k-points. The sums over the Fermi surface are at 300 K, without spin–orbit coupling. The plasma frequency is Drude's, unscreened. All electrons are taken to have one mean free path λ, which isn't calculated. Correlations that make electrons heavier are left out."], "values": {"plasma_frequency_eV": 3.25, "rms_fermi_velocity_1e5_m_per_s": 3.78, "resistivity_times_mean_free_path_1e-16_ohm_m2": 18.9, "lowest_plasma_frequency_eV": 2.82, "highest_plasma_frequency_eV": 3.97, "resistivity_times_mean_free_path_along_best_axis_1e-16_ohm_m2": 11.5, "resistivity_times_mean_free_path_along_worst_axis_1e-16_ohm_m2": 27.8}, "structure": {"cell": {"a": 6.539, "c": 4.18}, "sites": [["Zr", "4g", 0.1691, 0.6691, 0], ["Zn", "4h", 0.3688, 0.8688, 0.5], ["Ga", "2b", 0, 0, 0.5]], "relaxed_in": "r²SCAN", "starting_structure": "a calculated one from the Alexandria database"}, "ground_state": {"method": "r²SCAN", "program": "dft", "energy_above_hull_meV_per_atom": 101, "magnetic_order": "none"}, "notes_on_the_results": {"notes": ["The plasma frequency is 2.82 eV in the ab plane and 3.97 along c, with a root mean square of 3.25. On their own k-mesh, these sums have 0.50 states per eV and atom at the Fermi level.", "The resistivity times λ is 27.8 × 10⁻¹⁶ Ω m² in the ab plane and 11.5 along c, with a harmonic mean of 18.9."]}, "run_times": {"this_property": ["r²SCAN single point with band energies (10 atoms, 250 k-points, bands at 54 k-points): 23 s on 4 vCPUs (Intel Xeon).", "r²SCAN single point with band energies, 2 runs (10 atoms, 250 k-points): 8 s (bands at 320 k-points) and 12 s (bands at 120 k-points) on 16 vCPUs.", "BoltzTraP2, band interpolation and Boltzmann transport, 2 runs (10 atoms, 7 bands): 4 s (54 irreducible k-points) and 5 s (120 irreducible k-points) on 4 vCPUs (AMD EPYC).", "Together these used 7.5 vCPU-minutes."]}}